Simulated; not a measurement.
{"formula": "Y2Ag3BiS6", "space_group": "C2/m", "property": "orbital make-up of the electronic states", "method": {"name": "r²SCAN, with Löwdin's projections of the states", "program": "our DFT code", "known_error": "In our tests on 61 crystals, our DFT code and VASP agreed within 0.05 eV on a centre and 1 point on a share nine times in ten, but another choice of orbitals often changes a share by 10 to 60% of itself, and typically moves a centre by 0.1 eV, or by 0.3 for an early metal's d and 0.7 for a metal's p."}, "notes": ["Our DFT code projects the states on free atoms' orbitals, made orthogonal by Löwdin's method, and our own script averages over energy, so counts and shares are approximate.", "A shell's centre is the mean energy of the middle 80% of its filled states, over all its element's atoms, and its marks are the means around their 10% and 90% points. Its count includes its share of the bonds, so a formally empty shell has one too.", "Energies are from the valence-band top, and states are counted down to −12 eV, or −17 for Y 4d, Bi 6s, Bi 6p and S 3p. A shell may have gaps between its marks, so its centre is a mean and needn't be a level. Weight in a distant band can pull a mark far out, and the centre too.", "The shares of the highest filled and the lowest empty state are means over any states that are degenerate with them. Those within 0.3 eV can differ, since a flatter band nearby can outweigh that state.", "The rest of the states lies in shells that aren't named, such as most elements' outer s, or in no orbital, as between the atoms. Most metals' empty p shells aren't projected on, so their neighbours' counts and shares take in part of that weight.", "The d shell of Y is wide enough to take in part of the neighbours' states, so its weight in the filled states can be too high.", "These states are calculated without spin–orbit coupling, which would split Bi 6p.", "The remaining notes are on the crystal's structure and ground state.", "r²SCAN puts Cu's and Ag's filled d levels too high, so such a compound's gap is typically 0.6 to 1.1 eV too narrow, and can close.", "With spin–orbit coupling a gap in r²SCAN is usually too narrow, so it needn't be nearer the real one than the gap without."], "structure": {"cell": {"a": 17.015, "b": 4.011, "c": 7.764, "beta": 100.13}, "sites": [["Ag", "2a", 0, 0, 0], ["Ag", "4i", 0.3302, 0, 0.6794], ["Y", "4i", 0.3328, 0, 0.1698], ["Bi", "2c", 0, 0, 0.5], ["S", "4i", 0.1672, 0, 0.5866], ["S", "4i", 0.1691, 0, 0.0744], ["S", "4i", 0.4981, 0, 0.2437]], "relaxed_in": "r²SCAN", "starting_structure": "a calculated one from the Alexandria database"}, "values": {"filled_shells": {"Ag 4d": {"electrons_per_atom": 9.9, "centre_eV": -3.19, "lower_mark_eV": -4.3, "upper_mark_eV": -1.5}, "Y 4d": {"electrons_per_atom": 1.8, "centre_eV": null, "lower_mark_eV": null, "upper_mark_eV": -1.3}, "Bi 6s": {"electrons_per_atom": 2.0, "centre_eV": -10.3, "lower_mark_eV": -14.0, "upper_mark_eV": -2.7}, "Bi 6p": {"electrons_per_atom": 2.1, "centre_eV": null, "lower_mark_eV": null, "upper_mark_eV": -1.6}, "S 3p": {"electrons_per_atom": 4.8, "centre_eV": -2.91, "lower_mark_eV": -4.8, "upper_mark_eV": -0.9}}, "shares_within_0.3_eV_of_the_valence_band_top_percent": {"S 3p": 62, "Ag 4d": 20, "Bi 6s": 8, "Y 4d": 6, "Bi 6p": 2, "the rest": 3}, "shares_within_0.3_eV_of_the_conduction_band_bottom_percent": {"Bi 6p": 52, "S 3p": 12, "Y 4d": 4, "Ag 4d": 1, "the rest": 30}, "shares_of_the_highest_filled_state_percent": {"S 3p": 63, "Ag 4d": 20, "Bi 6s": 9, "Y 4d": 6, "the rest": 2}, "shares_of_the_lowest_empty_state_percent": {"Bi 6p": 50, "S 3p": 7, "Y 4d": 5, "Ag 4d": 1, "the rest": 37}}, "ground_state": {"method": "r²SCAN", "program": "our DFT code", "energy_above_hull_meV_per_atom": 29, "magnetic_order": "none"}, "notes_on_the_results": {"notes": ["Part of Y 4d lies far down, among the s bands, which pull its lower mark down to −12.6 eV, and can pull its centre too, which comes out at −4.22 eV, so neither is given as a value.", "Part of Bi 6p lies far down, among the s bands, which pull its lower mark down to −12.6 eV, and can pull its centre too, which comes out at −4.88 eV, so neither is given as a value."]}, "run_times": {"this_property": ["Our DFT code, r²SCAN single point with density of states (12 atoms, 196 k-points, 1,568-point k-mesh for the density of states): 52 s on 16 vCPUs (AMD EPYC)."]}}